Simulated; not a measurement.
{"formula": "CaCuVTe3", "space_group": "P2_1/m", "property": "magnetic ground state among collinear orders", "method": {"name": "r²SCAN+rVV10", "program": "dft", "known_error": "On metals of V to Ni other than oxides and halides in our tests, it told rightly whether a magnet has a net moment or is an antiferromagnet in 82 of 96, made strong magnets' net moments 14% too large on average, and gave moments to 13 of 22 that have no magnetic order. Its competing phases and elements may have used any of our builds. Put on one zero, their energies agreed within 0.13 meV per atom in nine of ten, but about one magnetic run in fifty ended in another state."}, "notes": ["The moments are spins alone, and a site's is that within a sphere whose radius is about 0.4 of its atom's shortest bond.", "A label such as Te1 counts that element's sites, in the structure's order.", "The values with spin–orbit coupling rest on a further run, with no atom moved and the spins started along c. All the others leave it out.", "The polarisation is averaged over about 0.1 eV.", "Moments that are too large can reverse the polarisation's sign, as they do in iron.", "In our tests, without rVV10, r²SCAN made most magnetic metals' net moments too large, a few by over half. A weak moment can be several times too large, and even a large one may not be real."], "caution": "Some of these results are doubtful; see the notes after them.", "structure": {"cell": {"a": 8.059, "b": 4.083, "c": 9.47, "beta": 104.55}, "sites": [["Ca", "2e", 0.2051, 0.25, 0.2582], ["Cu", "2e", 0.0762, 0.25, 0.5825], ["V", "2e", 0.6807, 0.25, 0.1701], ["Te", "2e", 0.0967, 0.25, 0.8603], ["Te", "2e", 0.564, 0.25, 0.86], ["Te", "2e", 0.7399, 0.25, 0.4691]], "relaxed_in": "r²SCAN+rVV10", "starting_structure": "a calculated one from the Open Quantum Materials Database"}, "values": {"magnetic_order": "ferromagnetic", "kind_of_order_is_decided_in_this_method": true, "net_moment_μB_per_formula_unit": 2.04, "magnetisation_T": 0.16, "site_moments_μB": {"Cu": -0.07, "V": 2.24, "Te1": -0.08, "Te2": -0.1, "Te3": -0.09}, "spin_polarisation_at_fermi_level_percent": 80, "with_spin_orbit": {"sizes_of_spin_moments_μB": {"V": 2.27}, "net_spin_moment_μB_per_formula_unit": 2.14}, "without_it_on_the_same_k_points": {"sizes_of_spin_moments_μB": {"V": 2.24}, "net_spin_moment_μB_per_formula_unit": 2.05}, "list_of_orders": [{"order": "parallel spins", "energy_meV_per_magnetic_atom": 0}, {"order": "spins opposed in none of the V–V pairs at 4.08 Å, none at 4.28 Å, half at 7.03 Å and none at 7.32 Å", "energy_meV_per_magnetic_atom": 4.4}, {"order": "spins opposed in none of the V–V pairs at 4.08 Å, none at 4.28 Å, all at 7.03 Å and none at 7.32 Å", "energy_meV_per_magnetic_atom": 12.0}, {"order": "spins opposed in none of the V–V pairs at 4.08 Å, all at 4.28 Å, all at 7.03 Å and none at 7.32 Å", "energy_meV_per_magnetic_atom": 33}, {"order": "spins opposed in all of the V–V pairs at 4.08 Å, half at 4.28 Å, half at 7.03 Å and half at 7.32 Å", "energy_meV_per_magnetic_atom": 85}]}, "ground_state": {"method": "r²SCAN+rVV10", "program": "dft", "energy_above_hull_meV_per_atom": 82}, "notes_on_the_results": {"notes": ["By their coarse meshes of k-points, the list's energies can be several meV off.", "This is the lowest state found from 11 collinear starts. The list's distances and energies, per V, are from rougher runs with fewer k-points, on the structure relaxed from parallel spins. With the full k-points, and relaxed only where that promised a gain, the best other state of short period (spins opposed in none of the pairs at 4.08 Å, none at 4.28 Å, all at 7.03 Å and none at 7.32 Å) lies 11.8 meV per V higher. An order that turns over less often, as with two layers up and two down, or unevenly, as with one spin in four, lies closer to parallel spins, at +5.0 meV per V with the full k-points, but isn't counted as the best other state. The list leaves out further states, from +38 up.", "It isn't a half-metal: the minority spin has a gap of 0.97 eV, but the Fermi level lies 0.12 eV below it."]}}